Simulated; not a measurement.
{"material": "amorphous Hf₇₅Si₉Zr₉Ta₇ oxide", "family": "optical oxide films and glasses", "design": {"base": "Hf", "second": "Zr", "second_percent": 9, "third": "Ta", "third_percent": 7, "fourth": "Si", "fourth_percent": 9}, "nominal_atomic_percent": {"Hf": 24.71, "O": 67.05, "Si": 2.97, "Ta": 2.31, "Zr": 2.97}, "method": "One cell of this glass, which learned potentials quenched from the melt and DFT then relaxed. One cell's values scatter about the glass's. Springs kept the hot anions from pairing. So fast a quench leaves more disorder than a real glass has, and the composition may really crystallise or unmix. VASP then calculated the cells in r²SCAN+rVV10 at one k-point, without spin. A cell counts as relaxed if no force is over 0.15 eV/Å. A learned potential proposes how the ions follow a strain or a field, and directions in which it slides are pinned. That can leave one cell's modulus a fifth too high. The moduli are Voigt's averages, an upper bound. Neighbours are counted within 1.32 times the cation's usual distance to its three nearest anions, and their means are over the cations. The mean bond length averages each kind of bond's median. The formation energy is from the elements' crystals and molecules, whose runs had their own cutoff and k-meshes, with no correction. The electrons' responses are plain r²SCAN's. The spectrum is of independent electrons on a finer mesh, with the empty bands raised by HSE06's shift. Tauc's line is fitted where α is 30,000 to 200,000 per cm, and no gap is given where it ends well below the cells' lowest transitions. The index is at 633 nm, from ε∞ in a finite field, with that spectrum's dispersion.", "check_against_measurements": {"summary": "Against measurements on dense films and bulk glasses of oxides and oxynitrides, this method's mean error, and its root-mean-square error in a change, were: density 1% low and 5% (45 cases); Young's modulus 18% low and 21% (29 cases); index 1% high and 3% (34 cases); dielectric constant κ 3% low and 37% (76 cases); Tauc gap 13% low and 23% (31 cases, and 1 with no value). Over amorphous materials of all sorts, they were 1% high and 2% for 50 bond lengths, and 1% high and 13% for 53 coordination numbers. No formation energy or thermal conductivity was compared.", "properties": {"density": {"bar": "met", "least_change_taken_as_resolved": "12%"}, "Young's modulus": {"bar": "missed, with an error in a change of 21% (23% among films), against a bar of 11% and 64% for predicting no change", "least_change_taken_as_resolved": "26%"}, "refractive index": {"bar": "missed, with an error in a change of 4.1% among films, against a bar of 3.5% and 19% for predicting no change", "least_change_taken_as_resolved": "7%"}, "dielectric constant κ": {"bar": "missed, with an error in a change of 37% (45% among films), against a bar of 15% and 90% for predicting no change", "least_change_taken_as_resolved": "57%"}, "Tauc gap": {"bar": "missed, with an error in a change of 23%, against a bar of 9% and 39% for predicting no change", "least_change_taken_as_resolved": "26%"}, "mean bond length": {"bar": "missed, with an error in a change of 2.7% among films, against a bar of 2% and 22% for predicting no change", "least_change_taken_as_resolved": "4%"}, "mean coordination number": {"bar": "missed, with an error in a change of 13% (15% among films), against a bar of 10% and 69% for predicting no change", "least_change_taken_as_resolved": "17%"}}}, "atoms_in_the_cell": {"Hf": 24, "O": 65, "Si": 3, "Ta": 2, "Zr": 3}, "density_g_per_cm3": 8.344, "youngs_modulus_gpa": 151.972, "mean_coordination": 6.125, "mean_bond_length_angstrom": 2.082, "formation_energy_ev_per_atom": -3.596, "bulk_modulus_gpa": 126.213, "shear_modulus_gpa": 58.481, "failures": [], "structure_from_the_learned_potential": {"cubic_cell_side_angstrom": 10.664, "positions_angstrom": {"Hf": [[5.165, 2.259, 9.461], [3.292, 0.57, 7.149], [7.123, 9.829, 2.684], [3.12, 3.838, 7.396], [6.433, 5.178, 7.505], [7.478, 6.011, 2.014], [2.786, 5.586, 4.865], [9.996, 8.057, 0.947], [3.992, 5.233, 1.36], [6.235, 7.895, 10.383], [6.044, 2.658, 1.899], [6.417, 9.792, 7.832], [3.29, 2.484, 4.162], [10.09, 6.601, 5.825], [9.011, 5.817, 9.373], [8.026, 4.074, 4.845], [8.492, 2.359, 7.897], [1.033, 0.649, 10.033], [4.035, 7.806, 7.026], [0.458, 8.423, 8.462], [9.673, 1.619, 2.691], [8.969, 9.774, 5.654], [7.033, 7.452, 5.0], [0.364, 3.108, 5.46]], "O": [[1.791, 4.746, 1.082], [4.6, 1.549, 5.515], [1.997, 4.811, 9.148], [2.99, 7.594, 5.314], [3.429, 6.563, 10.569], [1.134, 7.865, 1.849], [10.141, 3.515, 2.296], [4.865, 3.757, 0.271], [7.879, 1.368, 1.571], [6.931, 7.856, 2.976], [0.013, 7.087, 10.038], [0.762, 9.487, 3.934], [4.384, 3.655, 2.829], [3.945, 5.843, 7.982], [7.305, 4.14, 1.517], [1.387, 2.551, 10.326], [6.79, 9.656, 4.774], [8.174, 7.07, 0.242], [6.796, 2.773, 3.824], [9.009, 7.865, 4.704], [5.649, 9.37, 1.096], [10.528, 8.605, 6.576], [7.215, 1.75, 9.475], [2.278, 7.542, 8.353], [10.435, 0.782, 1.029], [3.531, 9.14, 2.814], [5.543, 6.736, 6.23], [5.106, 1.267, 0.597], [1.573, 4.971, 6.393], [3.246, 1.189, 2.689], [5.677, 6.405, 1.089], [7.004, 5.571, 3.916], [0.949, 1.518, 3.936], [6.913, 6.438, 8.924], [8.597, 9.46, 1.322], [7.998, 4.235, 8.554], [7.654, 8.566, 6.81], [4.021, 4.212, 5.577], [5.161, 3.711, 8.059], [1.806, 3.984, 3.937], [9.986, 4.842, 4.703], [10.391, 9.554, 9.995], [10.036, 6.54, 7.827], [2.666, 10.484, 0.343], [9.552, 6.378, 2.177], [9.266, 2.48, 4.595], [2.227, 2.359, 6.182], [9.765, 1.222, 9.086], [1.777, 10.294, 8.299], [0.922, 6.637, 4.281], [3.119, 6.31, 2.954], [7.722, 0.573, 6.748], [10.093, 3.222, 7.142], [5.139, 8.373, 8.776], [10.513, 0.446, 5.933], [10.205, 4.468, 10.239], [3.217, 2.158, 8.536], [8.747, 0.057, 3.787], [8.029, 5.794, 6.174], [4.635, 9.607, 6.611], [7.382, 9.534, 9.582], [5.116, 0.641, 8.242], [5.748, 0.654, 3.037], [2.481, 10.543, 5.44], [7.141, 3.15, 6.376]], "Si": [[1.085, 4.096, 10.4], [2.858, 6.226, 9.152], [1.027, 0.147, 4.861]], "Ta": [[2.078, 8.164, 3.416], [4.049, 10.583, 1.571]], "Zr": [[8.559, 0.383, 10.52], [6.451, 1.201, 5.034], [0.425, 5.141, 2.678]]}}, "structure_relaxed_by_dft": {"cubic_cell_side_angstrom": 10.635, "positions_angstrom": {"Hf": [[5.142, 2.247, 9.435], [3.296, 0.567, 7.112], [7.103, 9.809, 2.665], [3.098, 3.823, 7.389], [6.401, 5.16, 7.479], [7.461, 6.001, 2.007], [2.788, 5.572, 4.864], [9.99, 8.036, 0.943], [3.984, 5.223, 1.37], [6.222, 7.871, 10.347], [6.024, 2.651, 1.893], [6.408, 9.77, 7.807], [3.261, 2.473, 4.151], [10.054, 6.574, 5.811], [8.974, 5.801, 9.351], [7.997, 4.064, 4.832], [8.465, 2.348, 7.879], [1.037, 0.644, 9.982], [4.02, 7.791, 7.018], [0.453, 8.397, 8.43], [9.646, 1.613, 2.673], [8.961, 9.74, 5.62], [7.003, 7.437, 4.979], [0.353, 3.09, 5.449]], "O": [[1.797, 4.736, 1.093], [4.582, 1.55, 5.501], [1.982, 4.792, 9.128], [2.958, 7.59, 5.311], [3.411, 6.554, 10.552], [1.138, 7.834, 1.859], [10.113, 3.507, 2.297], [4.865, 3.748, 0.279], [7.851, 1.351, 1.574], [6.909, 7.836, 2.962], [0.044, 7.057, 10.013], [0.728, 9.462, 3.924], [4.366, 3.655, 2.833], [3.935, 5.822, 7.969], [7.298, 4.123, 1.516], [1.389, 2.537, 10.317], [6.784, 9.635, 4.755], [8.16, 7.056, 0.235], [6.764, 2.779, 3.816], [8.98, 7.83, 4.678], [5.636, 9.345, 1.093], [10.517, 8.582, 6.532], [7.195, 1.74, 9.443], [2.266, 7.516, 8.32], [10.417, 0.775, 1.016], [3.537, 9.123, 2.833], [5.507, 6.708, 6.204], [5.09, 1.258, 0.59], [1.558, 4.961, 6.384], [3.233, 1.199, 2.658], [5.666, 6.385, 1.083], [6.979, 5.561, 3.906], [0.953, 1.525, 3.917], [6.886, 6.427, 8.891], [8.582, 9.433, 1.319], [7.964, 4.226, 8.532], [7.637, 8.535, 6.778], [4.012, 4.196, 5.578], [5.135, 3.695, 8.041], [1.798, 3.979, 3.94], [9.953, 4.823, 4.677], [10.354, 9.529, 9.957], [9.985, 6.55, 7.812], [2.653, 10.421, 0.326], [9.525, 6.367, 2.171], [9.22, 2.457, 4.582], [2.214, 2.345, 6.172], [9.754, 1.221, 9.051], [1.776, 10.247, 8.256], [0.921, 6.616, 4.273], [3.126, 6.3, 2.963], [7.718, 0.566, 6.734], [10.063, 3.233, 7.131], [5.122, 8.355, 8.746], [10.491, 0.475, 5.92], [10.167, 4.456, 10.227], [3.196, 2.131, 8.529], [8.734, 0.047, 3.769], [8.003, 5.777, 6.158], [4.642, 9.578, 6.566], [7.377, 9.496, 9.548], [5.113, 0.648, 8.195], [5.73, 0.662, 3.034], [2.492, 10.514, 5.391], [7.112, 3.135, 6.364]], "Si": [[1.078, 4.083, 10.391], [2.841, 6.21, 9.134], [1.025, 0.15, 4.841]], "Ta": [[2.08, 8.149, 3.44], [4.032, 10.545, 1.561]], "Zr": [[8.548, 0.375, 10.486], [6.434, 1.199, 5.022], [0.422, 5.141, 2.68]]}}, "run_times": ["melt and quench on the learned potential PET-MAD-S 1.6 (with VASP's single points, to correct its pressure), 6 runs (97 to 101 atoms): 3,054 to 8,871 s each on 4 vCPUs (AMD EPYC, Intel Xeon).", "r²SCAN+rVV10 relaxation in VASP, 6 runs (97 to 101 atoms): 237 to 533 s each on 16 vCPUs (AMD EPYC, Intel Xeon).", "r²SCAN response to a field in VASP, 4 runs (97 to 100 atoms): 879 to 2,095 s each on 16 vCPUs (AMD EPYC).", "r²SCAN+rVV10 force constants in VASP, 4 runs (97 to 100 atoms): 489 to 1,991 s each on 16 vCPUs (AMD EPYC, Intel Xeon).", "r²SCAN+rVV10 elastic constants in VASP, 6 runs (97 to 101 atoms): 714 to 1,346 s each on 16 vCPUs (AMD EPYC, Intel Xeon).", "HSE06 levels in VASP, 4 runs (97 to 100 atoms): 195 to 308 s each on 16 vCPUs (AMD EPYC, Intel Xeon).", "r²SCAN optical spectrum in VASP, 4 runs (97 to 100 atoms): 446 to 883 s each on 16 vCPUs (AMD EPYC, Intel Xeon)."]}